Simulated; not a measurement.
{"formula": "HoPO4", "space_group": "I4_1/amd", "property": "relaxed structure and ground state", "method": {"name": "BEEF-vdW", "program": "VASP 6.6.1", "in_general": "The crystal is relaxed with density functional theory in VASP, a plane-wave PAW code, using BEEF-vdW, a nonlocal van der Waals functional that was trained on molecules, solids and surfaces, with spin. DFT starts from a learned potential's guess (PET-MAD or PET-OMat) where that lies near the starting structure, and from the starting structure too where the guess goes far. A few collinear magnetic orders are tried wherever a moment survives, and the relaxation keeps the starting symmetry unless such an order lowers it. All this is at 0 K, for perfectly ordered crystals, without zero-point energy, spin–orbit coupling or a Hubbard U. VASP gives the energies, forces and stresses, and our own optimiser moves the atoms and the cell, with the stress corrected for the finite cutoff.", "caveats": ["Holding 4f in the core can leave false steps in formation energy against La and Lu, which keep it in the valence. We haven't measured them in BEEF-vdW. A frozen 4f shell overstates the lanthanides' contraction. In our r²SCAN tests against measured cells, insulators' volumes were typically 2% too large with Pr or Nd and 1 to 2% too small with Dy to Tm, against 0.5% too large with Y, La or Lu.", "Our PAW files hold the 4f electrons of Ho in the core, as those of a trivalent ion, so its 4f moments and levels are left out unless a method treats that shell by name."]}, "notes": ["Ho is calculated as trivalent, with its 4f electrons held in the core, so their moment and levels are left out.", "Holding 4f in the core can leave false steps in formation energy against La and Lu, which keep it in the valence. We haven't measured them in BEEF-vdW. A frozen 4f shell overstates the lanthanides' contraction. In our r²SCAN tests against measured cells, insulators' volumes were typically 2% too large with Pr or Nd and 1 to 2% too small with Dy to Tm, against 0.5% too large with Y, La or Lu."], "structure": {"origin_choice": 2, "cell": {"a": 6.956, "c": 6.054}, "sites": [["Ho", "4a", 0, 0.75, 0.125], ["P", "4b", 0, 0.25, 0.375], ["O", "16h", 0, 0.076, 0.2149]], "relaxed_in": "BEEF-vdW", "starting_structure": "a measured one from the Crystallography Open Database", "before_relaxation": {"space_group": "I4_1/amd", "origin_choice": 2, "cell": {"a": 6.877, "c": 6.018}, "sites": [["Ho", "4a", 0, 0.75, 0.125], ["P", "4b", 0, 0.25, 0.375], ["O", "16h", 0, 0.0757, 0.2165]]}}, "values": {"volume_Å3_per_atom": 12.2, "density_g_per_cm3": 5.89, "formation_energy_eV_per_atom": -3.041, "band_gap_eV": 6.08, "least_direct_gap_eV": 6.08, "magnetic_order_without_4f_moments": "none"}, "measured": ["Measured at an unlisted temperature: a = 6.877 Å and c = 6.018 Å (Ni et al., American Mineralogist 80, 21, 1995; COD 9001657). The relaxed volume is 2.9% larger. In the measured cell, the relaxed fractional coordinates put every atom within 0.01 Å of its measured place."], "notes_on_the_results": {"notes": ["Relaxed HoPO₄: space group I4_1/amd, 12 atoms in the primitive cell, 12.20 Å³ per atom, 5.89 g/cm³", "Neighbours: Ho has 8 O (4 at 2.33 and 4 at 2.39 Å) [distorted HoO₈ triangular dodecahedron]. P has 4 O at 1.55 Å. O has 1 P at 1.55 Å and 2 Ho at 2.33 and 2.39 Å. The shortest Ho–Ho distance is 3.79 Å.", "Formation energy: −3.041 eV per atom, from hcp Ho (space group P6_3/mmc), black P (space group Cmce; measured enthalpies start from red P or else from white P, which lies higher) and O₂ molecules.", "Magnetism: no moments survive from a start with parallel spins. Ho's 4f moment is left out, since its 4f electrons are held in the core.", "Band gap (BEEF-vdW): 6.08 eV, direct, at Γ."]}, "run_times": {"this_calculation": ["VASP, BEEF-vdW single point, 2 runs (12 atoms): 35 s (5×5×5 k-mesh) and 47 s (32 k-points, spin-polarised, light settings) on 16 vCPUs.", "The learned potential PET-OMat, finite-difference Hessian to precondition DFT's relaxation (12 atoms): 10 s on 4 vCPUs (AMD EPYC).", "VASP, BEEF-vdW relaxation (12 atoms, 32 k-points, 3 steps): 2.9 min on 16 vCPUs (AMD EPYC).", "VASP, BEEF-vdW single point with band energies (12 atoms, 4×4×4 k-mesh, bands at 79 k-points): 57 s on 16 vCPUs (Intel Xeon).", "Together these used 83 vCPU-minutes."]}}